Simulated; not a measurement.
{"formula": "Sc8PdZn2", "space_group": "C2/m", "property": "relaxed structure and formation energy", "method": {"name": "r²SCAN", "program": "dft", "known_error": "On alloys and other crystals with few anions or none in our tests, it missed measured formation enthalpies by 0.05 eV per atom and volumes by 1.5% on average. Its competing phases and elements may have used any of our builds. Put on one zero, their energies agreed within 0.13 meV per atom in nine of ten, but about one magnetic run in fifty ended in another state."}, "notes": ["A learned potential took the relaxation's first steps, and DFT finished it. No distortion of lower symmetry was looked for, except any that an order of spins or orbitals brings, so the crystal may be unstable against one.", "The hull is built from a list of measured and predicted phases of these elements, in the same method. Most of those were relaxed by a learned potential and then loosely by DFT, which in a few left the potential's cell as it was.", "In our tests the cohesive energies of 22 transition metals missed by 0.4 eV per atom on average, and a compound carries its elements' errors in proportion.", "The states at the Fermi level are averaged over about 0.1 eV.", "A label such as Sc1 counts that element's sites, in the structure's order.", "The formation energy is relative to hcp Sc (ferromagnetic in r²SCAN, unlike the real metal; the moments lower that metal by about 40 meV per Sc atom), fcc Pd (ferromagnetic in r²SCAN, unlike the real metal; the moments lower that metal by about 10 meV per Pd atom) and hcp Zn.", "Our list of phases has no other structure of this formula, so none was compared."], "caution": "Some of these results are doubtful; see the notes after them.", "structure": {"cell": {"a": 16.216, "b": 4.802, "c": 6.405, "beta": 110.37}, "sites": [["Sc", "4i", 0.0922, 0, 0.4485], ["Sc", "4i", 0.1653, 0, 0.9675], ["Sc", "4i", 0.3034, 0, 0.6975], ["Sc", "4i", 0.476, 0, 0.2207], ["Pd", "2a", 0, 0, 0], ["Zn", "4i", 0.3212, 0, 0.2977]], "relaxed_in": "r²SCAN", "before_relaxation": {"source": "a calculated one from the Alexandria database", "space_group": "C2/m", "cell": {"a": 16.176, "b": 4.785, "c": 6.463, "beta": 110.09}, "sites": [["Sc", "4i", 0.0928, 0, 0.4498], ["Sc", "4i", 0.1648, 0, 0.9629], ["Sc", "4i", 0.304, 0, 0.7018], ["Sc", "4i", 0.4763, 0, 0.2235], ["Pd", "2a", 0, 0, 0], ["Zn", "4i", 0.3193, 0, 0.2994]]}}, "values": {"formation_energy_eV_per_atom": -0.277, "energy_above_hull_meV_per_atom": 65, "cohesive_energy_eV_per_atom": 3.85, "band_gap_eV": 0.0, "states_at_fermi_level_per_eV_per_atom": 0.84, "unenhanced_sommerfeld_coefficient_mJ_per_K2_per_mol_of_atoms": 1.97, "density_g_per_cm3": 4.24, "volume_Å3_per_atom": 21.25, "magnetic_order": "ferromagnetic", "kind_of_order_is_decided_in_this_method": true, "net_moment_μB_per_formula_unit": 1.29, "dimensions_of_bonding": 3, "is_polar": false, "nearest_neighbours_Å": {"Sc–Zn": 2.67, "Sc–Pd": 2.74}, "neighbours": {"Sc1": "1 Pd at 2.74 Å, 2 Zn at 2.96 Å and 10 Sc at 3.09 to 3.67 Å", "Sc2": "3 Zn (1 at 2.67 and 2 at 2.99 Å), 1 Pd at 2.76 Å and 9 Sc at 3.12 to 3.67 Å", "Sc3": "3 Zn (1 at 2.68 and 2 at 3.14 Å) and 10 Sc at 3.14 to 3.54 Å", "Sc4": "1 Zn at 2.72 Å, 2 Pd at 2.88 Å and 10 Sc at 3.09 to 3.62 Å", "Pd": "8 Sc (2 at 2.74, 2 at 2.76 and 4 at 2.88 Å) [cube]", "Zn": "9 Sc at 2.67 to 3.14 Å"}, "lowest_mixture_of_other_formulas": [{"formula": "Sc2Zn", "space_group": "Pnma", "share_of_atoms": 0.545, "formation_energy_eV_per_atom": -0.295, "structure_is_from": "OQMD"}, {"formula": "Sc2Pd", "space_group": "Fd-3m", "share_of_atoms": 0.273, "formation_energy_eV_per_atom": -0.662, "structure_is_from": "the Materials Project"}, {"formula": "Sc", "share_of_atoms": 0.182}], "energy_above_that_mixture_meV_per_atom": 65}, "notes_on_the_results": {"notes": ["DFT often gives a metal weak moments that the real one lacks, so this one's may not be real."]}, "run_times": {"relaxation_and_ground_state": ["The learned potential PET-MAD, first guess at the structure, which DFT may not use (11 atoms): 16 s on 4 vCPUs (AMD EPYC).", "r²SCAN single point, 2 runs (11 atoms): 18 s (144 k-points, light settings) and 29 s (48 k-points, spin-polarised) on 4 vCPUs (AMD EPYC).", "r²SCAN single point, 17 runs (spin-polarised): from 14 s (11 atoms, 144 k-points, light settings) to 1.9 min (22 atoms, 96 k-points, light settings) on 16 vCPUs (AMD EPYC), summing to 14 min.", "r²SCAN relaxation (11 atoms, 200 k-points, spin-polarised, 6 steps): 47 s on 16 vCPUs (AMD EPYC).", "r²SCAN single point with band energies (11 atoms, 384 k-points, bands at 278 k-points, spin-polarised): 58 s on 16 vCPUs (AMD EPYC).", "Together these used 4.2 vCPU-hours."]}}